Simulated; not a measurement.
{"formula": "CaCrOsP2", "space_group": "I-4m2", "property": "magnetic ground state among collinear orders", "method": {"name": "r²SCAN", "program": "dft", "known_error": "On metals of V to Ni other than oxides and halides in our tests, it told rightly whether a magnet has a net moment or is an antiferromagnet in 82 of 96, made strong magnets' net moments 14% too large on average, and gave moments to 13 of 22 that have no magnetic order. Its competing phases and elements may have used any of our builds. Put on one zero, their energies agreed within 0.13 meV per atom in nine of ten, but about one magnetic run in fifty ended in another state."}, "notes": ["The moments are spins alone, and a site's is that within a sphere whose radius is about 0.4 of its atom's shortest bond.", "The values with spin–orbit coupling rest on a further run, with no atom moved and the spins started along c. All the others leave it out.", "The polarisation is averaged over about 0.1 eV.", "Moments that are too large can reverse the polarisation's sign, as they do in iron.", "r²SCAN puts the magnetic metals Cr, Fe and Co too low in energy beside many of their compounds, so one that has been made can seem unstable, most of all where that element is among its competing phases.", "In our tests r²SCAN made most magnetic metals' net moments too large, a few by over half. A weak moment can be several times too large, and even a large one may not be real."], "caution": "Some of these results are doubtful; see the notes after them.", "values": {"magnetic_order": "ferromagnetic", "kind_of_order_is_decided_in_this_method": true, "net_moment_μB_per_formula_unit": 2.66, "magnetisation_T": 0.39, "site_moments_μB": {"Cr": 2.47, "P": -0.06}, "spin_polarisation_at_fermi_level_percent": 24, "with_spin_orbit": {"sizes_of_spin_moments_μB": {"Cr": 2.48}, "net_spin_moment_μB_per_formula_unit": 2.69}, "without_it_on_the_same_k_points": {"sizes_of_spin_moments_μB": {"Cr": 2.48}, "net_spin_moment_μB_per_formula_unit": 2.7}, "list_of_orders": [{"order": "parallel spins", "energy_meV_per_magnetic_atom": 0}, {"order": "spins opposed in none of the Cr–Cr pairs at 3.99 Å and half at 5.78 Å", "energy_meV_per_magnetic_atom": 19.9}, {"order": "spins opposed in none of the Cr–Cr pairs at 3.99 Å and all at 5.78 Å", "energy_meV_per_magnetic_atom": 40}, {"order": "spins opposed in half of the Cr–Cr pairs at 3.99 Å and half at 5.78 Å", "energy_meV_per_magnetic_atom": 181}, {"order": "spins opposed in all of the Cr–Cr pairs at 3.99 Å and half at 5.78 Å", "energy_meV_per_magnetic_atom": 267}]}, "structure": {"cell": {"a": 3.992, "c": 10.086}, "sites": [["Ca", "2a", 0, 0, 0], ["Cr", "2c", 0, 0.5, 0.25], ["Os", "2d", 0, 0.5, 0.75], ["P", "4e", 0, 0, 0.3731]], "relaxed_in": "r²SCAN", "starting_structure": "a calculated one from the Alexandria database"}, "ground_state": {"method": "r²SCAN", "program": "dft", "energy_above_hull_meV_per_atom": 5}, "notes_on_the_results": {"notes": ["By their coarse meshes of k-points, the list's energies can be several meV off.", "This is the lowest state found from six collinear starts. The list's distances and energies, per Cr, are from rougher runs with fewer k-points, on the structure relaxed from parallel spins. With the two compared states relaxed and with the full k-points, the best other state of short period (spins opposed in none of the pairs at 3.99 Å and all at 5.78 Å) lies 32 meV per Cr higher. An order that turns over less often, as with two layers up and two down, or unevenly, as with one spin in four, lies closer to parallel spins, at +15.0 meV per Cr with the full k-points, but isn't counted as the best other state. The list leaves out the state without moments, which lies at +797."]}}